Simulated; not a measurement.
{"formula": "As2Te3", "space_group": "C2/m", "property": "Seebeck coefficient against doping and temperature", "of": {"carriers": "holes"}, "method": {"name": "Boltzmann equation at a constant relaxation time, on r²SCAN's bands with spin–orbit coupling and without rVV10", "program": "The DFT code and BoltzTraP2 26.3.1", "known_error": "In our tests on 18 doped crystals with gaps under 1 eV in r²SCAN, it missed 76 measured coefficients by 24 μV/K in the median, and nine in ten by under 100."}, "notes": ["BoltzTraP2 interpolated the bands from 661 k-points that symmetry leaves distinct, and misses further points near the edges by about 6 meV.", "The undoped values hang on the gap, and the coefficient above all on the assumption that electrons and holes have the same relaxation time. At 300 K they hold only for a perfect crystal, since a real one's defects can outnumber so few carriers.", "Each mass is that of one parabolic band with as many holes and the same conductivity or Seebeck coefficient. Those are of the holes alone, and count the undoped crystal's own among them.", "The values without an axis are for grains of all orientations side by side. In so low a symmetry the axes are the conductivity's principal ones, which are found anew at each doping and temperature.", "While one sign of carrier conducts, the coefficient depends on how the relaxation time changes with energy, and not on its length. The second set of values has scattering in proportion to the density of states, which in doped crystals missed measurements by more, nearly always falling short, and sometimes had the wrong sign.", "Doping only moves the Fermi level in the static crystal's bands, which is crude at 10²¹ per cm³. Phonon drag and polarons are left out, and whether the crystal can be so doped or so heated isn't calculated.", "The remaining notes are on the crystal's structure and ground state.", "Without spin–orbit coupling, a narrow gap in r²SCAN+rVV10 of a compound of Sb, Te, Hg or Tl can be too wide as well as too narrow.", "With spin–orbit coupling a gap in r²SCAN+rVV10 is usually too narrow, so it needn't be nearer the real one than the gap without."], "caution": "Some of these results are doubtful; see the notes after them.", "values": {"net_doping_per_cm3": [1e+18, 1e+19, 1e+20, 1e+21], "seebeck_coefficient_microvolt_per_K": {"300 K": [434, 246, 117, 47], "600 K": [110, 376, 218, 89], "900 K": [-109, 48, 268, 127]}, "seebeck_coefficient_with_scattering_by_density_of_states_microvolt_per_K": {"300 K": [347, 161, 9, 14], "600 K": [-50, 252, 97, 8], "900 K": [-147, -63, 139, 30]}, "seebeck_coefficient_by_axis_microvolt_per_K": {"best conducting": {"300 K": [433, 246, 121, 48], "600 K": [69, 376, 221, 89], "900 K": [-114, 37, 267, 122]}, "second": {"300 K": [431, 241, 103, 38], "600 K": [268, 369, 200, 77], "900 K": [-67, 131, 257, 112]}, "third": {"300 K": [504, 321, 194, 66], "600 K": [-155, 428, 293, 127], "900 K": [-166, -86, 318, 183]}}, "conductivity_over_relaxation_time_1e18_per_ohm_m_s": {"300 K": [0.13, 1.2, 8.3, 34], "600 K": [0.17, 0.66, 5.5, 31], "900 K": [1.2, 1.2, 4.1, 27]}, "conductivity_over_relaxation_time_by_axis_1e18_per_ohm_m_s": {"best conducting": {"300 K": [0.21, 1.9, 13, 55], "600 K": [0.29, 1.0, 8.7, 50], "900 K": [2.0, 1.9, 6.5, 44]}, "second": {"300 K": [0.18, 1.7, 11, 34], "600 K": [0.17, 0.8, 6.5, 31], "900 K": [1.0, 1.1, 4.4, 27]}, "third": {"300 K": [0.013, 0.13, 1.3, 12], "600 K": [0.054, 0.13, 1.3, 11], "900 K": [0.58, 0.5, 1.3, 11]}}, "undoped_seebeck_coefficient_microvolt_per_K": {"300 K": -103, "600 K": -122, "900 K": -126}, "undoped_seebeck_coefficient_with_scattering_by_density_of_states_microvolt_per_K": {"300 K": -353, "600 K": -200, "900 K": -154}, "undoped_seebeck_coefficient_by_axis_microvolt_per_K": {"best conducting": {"300 K": -244, "600 K": -155, "900 K": -130}, "second": {"300 K": 258, "600 K": 35, "900 K": -92}, "third": {"300 K": -457, "600 K": -311, "900 K": -171}}, "undoped_conductivity_over_relaxation_time_1e18_per_ohm_m_s": {"300 K": 0.0011, "600 K": 0.17, "900 K": 1.2}, "undoped_conductivity_over_relaxation_time_by_axis_1e18_per_ohm_m_s": {"best conducting": {"300 K": 0.0022, "600 K": 0.31, "900 K": 2.1}, "second": {"300 K": 0.001, "600 K": 0.14, "900 K": 1.0}, "third": {"300 K": 0.00016, "600 K": 0.066, "900 K": 0.59}}, "undoped_carriers_of_each_sign_per_cm3": {"300 K": 3500000000000000.0, "600 K": 9.5e+17, "900 K": 9.6e+18}, "fermi_level_below_the_valence_band_top_eV": {"300 K": [-0.06, 0.0, 0.09, 0.21], "600 K": [-0.2, -0.1, 0.03, 0.2], "900 K": [-0.23, -0.2, -0.05, 0.17]}, "conductivity_mass_in_electron_masses": {"300 K": [0.21, 0.23, 0.34, 0.84], "600 K": [0.43, 0.44, 0.52, 0.92], "900 K": [0.67, 0.67, 0.71, 1.0]}, "seebeck_mass_in_electron_masses": {"300 K": [0.63, 0.66, 0.94, 1.6], "600 K": [1.1, 1.1, 1.2, 1.6], "900 K": [1.4, 1.4, 1.4, 1.6]}, "highest_power_factor_over_relaxation_time_1e10_W_per_m_K2_s": {"300 K": 13, "600 K": 31, "900 K": 46}, "doping_at_that_power_factor_per_cm3": {"300 K": 3e+20, "600 K": 3e+20, "900 K": 6e+20}, "seebeck_coefficient_at_that_power_factor_microvolt_per_K": {"300 K": 90, "600 K": 147, "900 K": 160}, "with_a_coefficient_of_at_least_100_microvolt_per_K": {"highest_power_factor_over_relaxation_time_1e10_W_per_m_K2_s": {"300 K": 12}, "doping_at_that_power_factor_per_cm3": {"300 K": 2e+20}, "seebeck_coefficient_at_that_power_factor_microvolt_per_K": {"300 K": 101}}, "gap_of_these_bands_eV": 0.4}, "structure": {"cell": {"a": 14.626, "b": 4.022, "c": 9.992, "beta": 94.76}, "sites": [["As", "4i", 0.1181, 0, 0.4388], ["As", "4i", 0.2951, 0, 0.8587], ["Te", "4i", 0.1284, 0, 0.9681], ["Te", "4i", 0.2787, 0, 0.336], ["Te", "4i", 0.4649, 0, 0.7119]], "relaxed_in": "r²SCAN+rVV10", "starting_structure": "a measured one from the Crystallography Open Database"}, "ground_state": {"method": "r²SCAN+rVV10", "program": "dft", "energy_above_hull_meV_per_atom": 0, "magnetic_order": "none"}, "notes_on_the_results": {"notes": ["The undoped crystal's own electrons and holes change the coefficient by 10 μV/K or more up to 10¹⁹ per cm³ at 600 K and up to 10²⁰ at 900 K, and the second set's often at heavier doping and lower temperature too. Those values, of which some even have their sign reversed, hang on the gap, and on giving electrons and holes the same relaxation time. r²SCAN usually makes a gap too narrow. HSE06 gives these bands a gap of 0.58 eV.", "The bands have a gap of 0.40 eV, against a gap of 0.54 eV without spin–orbit coupling.", "Within 0.3 eV of their top, the valence bands have maxima at a point near k = (0.44, 0, −0.44) (2 valleys) and at a point near k = (1, 0.19, 0) (2 valleys, 0.09 eV lower). Here k is in the reciprocal axes of the conventional cell. Valleys with a barrier of under 15 meV between them count as one.", "The highest power factor is sought among the dopings of 10¹⁷ to 10²¹ per cm³ that give the coefficient the carriers' own sign, and leave the Fermi level within 0.5 eV of the gap. At 300 K its coefficient is under 100 μV/K in size, so the carriers' own conduction of heat would leave a poor thermoelectric."]}, "run_times": {"this_property": ["r²SCAN single point, 2 runs (10 atoms): 6 s (40 k-points) and 17 s (120 k-points) on 4 vCPUs (AMD EPYC).", "r²SCAN single point with band energies, 3 runs (10 atoms, 96 k-points): from 7 s (bands at 86 k-points) to 10 s (bands at 140 k-points) on 16 vCPUs (AMD EPYC), summing to 25 s.", "r²SCAN single point with band energies, 3 runs (10 atoms, 96 k-points): from 11 s (bands at 10 k-points) to 14 s (bands at 26 k-points) on 4 vCPUs (AMD EPYC), summing to 36 s.", "r²SCAN+SOC single point with band energies, 5 runs (10 atoms, 81 k-points): from 53 s (bands at 39 k-points) to 5.7 min (bands at 201 k-points) on 16 vCPUs, summing to 13 min.", "BoltzTraP2, band interpolation and Boltzmann transport (10 atoms, 11 bands, 661 irreducible k-points): 18 s on 4 vCPUs (Intel Xeon).", "BoltzTraP2, band interpolation and search for valleys (10 atoms, 11 bands, 661 irreducible k-points): 16 s on 4 vCPUs (Intel Xeon).", "Together these used 3.8 vCPU-hours."]}}